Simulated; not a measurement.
{"formula": "AuAlSe2", "space_group": "Ibam", "property": "point defect", "of": {"defect": "Br on Se's site"}, "method": {"name": "HSE06 supercell at one k-point, with the atoms held where r²SCAN+rVV10 left them after a search in PBEsol, and corrected for its size", "program": "VASP 6.6.1, with our DFT code for the band gap and the permittivities, and pydefect 0.10.1 for the correction"}, "notes": ["Charges from +1 to −3 were calculated, in a supercell of 48 atoms whose images lie 11.3 Å apart. There, at one mean-value k-point, away from Γ, VASP relaxed 19 defect structures with PBEsol, and then, with r²SCAN+rVV10, the best at each charge that the defect held. A relaxation stops, often at its first step in the second functional, once it is predicted to gain under 4 meV more in the first or 8 meV in the second, and that gain is counted. One that runs out of steps may have up to 50 meV left. The size correction (after Kumagai and Oba) uses a static permittivity of 5.9 to 9.5 by axis.", "Only the nearest neighbours are listed, so longer bonds may be left out.", "The remaining notes are on the crystal's structure and ground state.", "The gap in r²SCAN+rVV10 is typically 20 to 30% too narrow, by our tests.", "With spin–orbit coupling a gap in r²SCAN+rVV10 is usually too narrow, so it needn't be nearer the real one than the gap without."], "caution": "Some of these results are doubtful; see the notes after them.", "structure": {"cell": {"a": 6.598, "b": 9.407, "c": 6.189}, "sites": [["Au", "4c", 0, 0, 0], ["Al", "4b", 0.5, 0, 0.25], ["Se", "8j", 0.1911, 0.3551, 0]], "relaxed_in": "r²SCAN+rVV10", "starting_structure": "a guess, made by putting other elements into another crystal's structure, and relaxing or resizing it with learned potentials"}, "values": {"host_band_gap_eV": 2.03, "stable_charges": [1, -1], "transition_levels": [{"charges": "+1/-1", "above_valence_band_eV": 0.95, "below_conduction_band_eV": 1.09}]}, "ground_state": {"method": "r²SCAN+rVV10", "program": "our DFT code", "energy_above_hull_meV_per_atom": 1, "magnetic_order": "none"}, "notes_on_the_results": {"notes": ["VASP then ran HSE06 on six of the defect's structures and on the perfect cell, with the atoms held. Those are the states that were stable in r²SCAN or might become so, and the hybrid hasn't tested any other charge. The valence-band top is the perfect cell's highest level, moved by r²SCAN's step from its k-point to the true top, and the gap of 2.0 eV is HSE06's by our DFT code. These values leave out spin–orbit coupling, which narrows the ground state's gap by 0.13 eV.", "As the Fermi level rises through the gap, the defect's charge goes from +1 to −1. (+1/−1) lies 0.95 eV above the valence-band top and 1.09 eV below the conduction-band bottom. It takes more than one electron at once (negative U), and there the charge 0 lies 0.39 eV higher.", "Counting from the valence-band top, the study from r²SCAN+rVV10's energies, in the same gap, has (+1/−1) at 0.78 eV.", "At a charge of +1, it has 1 Au at 2.52 Å and 2 Al at 2.55 Å, where Se had 2 Al at 2.42 Å and 1 Au at 2.45 Å. At a charge of −1, it has 2 Al at 2.53 to 2.73 Å and 2 Au at 3.02 to 3.16 Å, where Se had 2 Al at 2.42 Å and 1 Au at 2.45 Å, and lies 0.8 Å off the site, and one Au atom has moved 0.9 Å off its site.", "At a charge of −3 at least one starting structure didn't settle, or rearranged the whole cell, and is left out.", "The remaining notes are on the crystal's structure and ground state.", "Only estimates put some other structures of this formula higher, so one may still be lower. They rest partly on a stored DFT result in our DFT code's r²SCAN+D4, shifted by a fit to the scale of our DFT code's r²SCAN+rVV10, and partly on a structure that a learned potential relaxed, and DFT didn't."], "on_the_method": {"known_error": "Twenty donors' levels were 0.13 eV from measured ones on average, but the eight deeper than 0.1 eV were 0.3 off and the worst 1.2."}}, "run_times": {"this_property": ["Our DFT code, r²SCAN single point, 2 runs (8 atoms): 5 s (48 k-points) and 9 s (192 k-points) on 4 vCPUs (AMD EPYC).", "Our DFT code, r²SCAN single point with band energies, 5 runs (8 atoms, 48 k-points): from 5 s (bands at 7 k-points) to 16 s (bands at 76 k-points) on 4 vCPUs (AMD EPYC), summing to 38 s.", "Our DFT code, HSE06 single point with band energies (8 atoms, 48 k-points, bands at 2 k-points): 20 s on 16 vCPUs (AMD EPYC).", "Our DFT code, r²SCAN single point with band energies (8 atoms, 5×5×5 k-mesh, bands at 4 k-points): 9 s on 4 vCPUs (Intel Xeon).", "Our DFT code, r²SCAN DFPT Γ-point phonons, permittivity and Born charges with their ground state (8 atoms, 72 k-points, further k-points of its own for the field's response): 40 s on 16 vCPUs (Intel Xeon).", "pydefect, finite-size charge corrections, 28 runs: 2 to 4 s each on 4 vCPUs, summing to 84 s.", "Its runs, timed or not, include those on the perfect crystal, and the semilocal search for the defect's structures."]}}